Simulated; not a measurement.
{"formula": "Sc3Ti", "space_group": "P6_3/mmc", "property": "magnetocrystalline anisotropy and orbital moments", "method": {"name": "r²SCAN with spin–orbit coupling, in the projected form, by second variation, summed by tetrahedra", "program": "dft", "known_error": "On 20 ferromagnetic metals in our tests, given their measured structures and orders, it had the measured easy direction for 16 and the anisotropy constant within a factor of two for 10, but another order can reverse its sign. r²SCAN has no unique form for spins that can tilt. On 60 random magnets with small cells, in the DFT code but with smearing, older PAW data and coarser k-meshes, the spin–orbit part in its multicollinear form, which we trust less, differed from the projected form's by a median of 21%, and had the other sign for 6. In the projected form, second variation came within 10% of self-consistent runs for 56 of the 58 of those that had both."}, "notes": ["In the calculated order, spins are opposed in all of the Ti–Ti pairs at 4.51 Å and in none at 5.09 Å. The real crystal's pattern can be another.", "The anisotropy is for 0 K, and includes the dipolar energy. We haven't tested the orbital moments against measurements.", "The remaining notes are on the crystal's structure and ground state.", "r²SCAN can give a metal moments that are too large, or that the real one lacks, and can choose the wrong order."], "values": {"anisotropy_constant_MJ_per_m3": -0.034, "anisotropy_energy_meV_per_magnetic_atom": -0.02, "easy_plane_at_right_angles_to": "c", "direction_is_clear_of_the_k_point_error": true, "orbital_moments_μB": {"spins along c": {"Ti": -0.019}, "spins along a": {"Ti": -0.02}}}, "structure": {"cell": {"a": 6.456, "c": 5.087}, "sites": [["Sc", "6h", 0.8292, 0.6584, 0.25], ["Ti", "2c", "1/3", "2/3", 0.25]], "relaxed_in": "r²SCAN", "starting_structure": "a calculated one from the Open Quantum Materials Database"}, "ground_state": {"method": "r²SCAN", "program": "dft", "energy_above_hull_meV_per_atom": 80, "magnetic_order": "antiferromagnetic"}, "notes_on_the_results": {"notes": ["Spin–orbit coupling is added to the collinear state by second variation. In r²SCAN the spin moments within atomic spheres are Sc ±0.08, Ti ±1.39 μB.", "The spins lie in the plane at right angles to c. Along c they cost 0.0196 meV per magnetic atom more, so K = −0.0342 MJ/m³, to within about 0.0075 from the k-points and how they are summed.", "In meV per magnetic atom, the energy along a less that along c is made of −0.0093 from spin–orbit coupling in second variation with smearing, −0.0025 from removing the smearing and −0.0078 from the dipolar fields between the atoms (without a sample's shape). Half the change in each element's spin–orbit energy is Sc +0.0059, Ti −0.0152. That splits what two elements cause together equally between them, and would add up to the first part if second order were exact.", "Orbital moments are means over a site's atoms, projected on orthogonalised (Löwdin) atomic orbitals, in second variation, and positive where parallel to the atom's spin.", "The dipolar part is summed over the spin density of the run without spin–orbit coupling. It leaves out each atom's field on itself, taking an atom to be all the points that lie nearest to it. With touching spheres as the atoms, it would be −0.0090 meV per magnetic atom, in place of −0.0078.", "In its projected form, r²SCAN sees the spin density only along the direction that is being tested, so a tilt of the spins away from that direction has no exchange field.", "The finest k-mesh has 2,304 points. The directions' energies are summed on it by tetrahedra, which have no smearing but converge more slowly with the k-mesh. The density, the spin and orbital moments and the elements' shares have a Gaussian smearing of 0.1 eV. The PAW data and the cutoff, of 396 eV, are the defaults of the DFT code."]}, "run_times": {"this_property": ["r²SCAN single point (8 atoms, 288 k-points, spin-polarised): 21 s on 4 vCPUs (Intel Xeon).", "NumPy and SciPy, dipolar sum over the spin density: 3 s on 4 vCPUs (Intel Xeon).", "r²SCAN single point with force-theorem magnetic anisotropy, continued from the converged state (8 atoms, 288 k-points, 2,304-point k-mesh for the non-self-consistent bands, spin-polarised): 1.7 min on 4 vCPUs (Intel Xeon).", "Together these used 8.3 vCPU-minutes."]}}